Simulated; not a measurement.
{"formula": "Ga7BN8", "space_group": "Cm", "property": "barrier to an ion's migration", "of": {"ion": "Ga", "charge": 3, "mechanism": "vacancy", "path": "the easiest"}, "method": {"name": "HSE06 in a supercell, on paths from nudged elastic bands in the learned potential PET-MAD", "program": "The DFT code, with UPET 0.3.1 and ASE 3.30 for the paths", "known_error": "In our tests on 21 barriers of charged defects in insulators, nearly all of them vacancies, HSE06 missed the measured one by 0.16 eV on average and was too low in 17, where r²SCAN missed by 0.13 eV; none of those had a charge of over 2, for which supercells err more."}, "notes": ["The barrier is the least energy, above the lowest form of one isolated vacancy, at which the hops that were found join into an endless path. The energy to make the vacancy, its binding to other defects, and zero-point motion are left out.", "The potential's own values come from structures that the learned potential PET-MAD relaxed and DFT didn't. The potential was trained on r²SCAN, and has no notion of charge.", "HSE06 samples the supercell's whole zone with one special k-point.", "An element's sites are numbered in the order in which the structure lists them.", "Fixed settings of the search for hops, unless a run says otherwise: BFGS relaxes the defect's forms to 0.015 eV/Å or for 150 steps, whichever comes first. A band starts with 5 to 9 images between its ends, and has springs of 1 eV/Å² and the improved tangent. FIRE moves it to 0.3 eV/Å or for 25 steps, and then, with its top image climbing and looser limits for the others, to 0.04 eV/Å or for 80 steps. A band that passes a resting place is split there. A top image that hasn't settled is then moved on its own, by BFGS. A hop is given up if its ends relax to other places, if over 0.12 eV/Å is left on its top image, or if an atom jumps over 2.2 Å between images. In a larger cell BFGS relaxes each form and saddle to 0.01 eV/Å or for 110 steps, with a saddle kept from moving along its band. Any band still running 120 minutes into the search is stopped, and so is any relaxation at 180 minutes.", "Fixed settings of DFT's correction of a hop: it takes up to 10 quasi-Newton steps, which start from the potential's force constants and move no atom over 0.2 Å. They end once the next is predicted to change the energy by under 0.02 eV, or 0.06 after the last that is allowed, and that change is added. A saddle whose first forces reach 0.15 eV/Å (rms) is also tested by a step off it, if any step is left. HSE06 takes its own such steps after the semilocal functional's, from that one's geometry and force constants wherever it has settled the cell.", "The remaining notes are on the crystal's structure and ground state.", "The gap in r²SCAN is typically 20 to 30% too narrow, by our tests."], "caution": "Some of these results are doubtful; see the notes after them.", "values": {"barrier_eV": 1.8, "path_crosses_the_crystal": "along b", "hops_calculated_in_DFT": [{"between": "Ga5 and Ga4", "length_Å": 3.11, "saddle_above_the_lowest_form_eV": 1.8}, {"between": "Ga4 and Ga4", "length_Å": 3.1, "direction": "along b", "saddle_above_the_lowest_form_eV": 1.8}], "neighbours_of_the_moving_ion": {"at_the_limiting_saddle": "1 N at 1.77 Å, 4 more N at 2.12 to 2.25 Å and 1 B at 2.57 Å", "nearest_other_atom_there": "Ga at 2.61 Å", "nearest_N_there_had_they_not_moved": "1.62 Å", "nearest_N_when_it_is_on_its_lattice_site": "4 at 1.89 to 1.98 Å"}, "by_the_learned_potential_alone": {"barrier_without_size_correction_eV": 1.67, "energies_along_the_limiting_hop_without_size_correction_eV": [0.48, 1.15, 1.64, 1.67, 1.65, 1.17, 0.48], "limiting_hop_bows_by_Å": 0.6}}, "structure": {"cell": {"a": 10.127, "b": 6.215, "c": 7.377, "beta": 133.1}, "sites": [["Ga", "2a", 0, 0, 0], ["Ga", "2a", 0.0972, 0, 0.6761], ["Ga", "2a", 0.5184, 0, 0.0025], ["Ga", "4b", 0.2661, 0.2506, 0.5136], ["Ga", "4b", 0.3446, 0.2446, 0.1737], ["B", "2a", 0.5934, 0, 0.6744], ["N", "2a", 0.3287, 0, 0.0038], ["N", "2a", 0.4301, 0, 0.6711], ["N", "2a", 0.792, 0, 0.9683], ["N", "2a", 0.9101, 0, 0.6752], ["N", "4b", 0.0777, 0.2775, 0.5267], ["N", "4b", 0.1548, 0.2452, 0.1754]], "relaxed_in": "r²SCAN", "starting_structure": "an ordered model of a disordered alloy, made by putting other elements into a structure from the Materials Project or the Crystallography Open Database and relaxing it with the learned potential PET-OMat"}, "ground_state": {"method": "r²SCAN", "program": "dft", "energy_above_hull_meV_per_atom": 136, "magnetic_order": "none"}, "notes_on_the_results": {"notes": ["The supercell has 64 atoms and repeats every 9.6 Å, with the crystal's lattice held. The vacancy is made by removing Ga³⁺, against a uniform background charge, so no polaron goes with it. A real vacancy may take a lower charge than that. The lattice is r²SCAN's, and HSE06's own could give another barrier. The potential has no notion of charge, so its own energies may be those of another charge.", "As the potential relaxes it in this supercell, without DFT, the vacancy is lowest at Ga5. It is 0.36 eV higher at Ga2, 0.48 eV higher at Ga4, 0.64 eV higher at Ga1 and 0.73 eV higher at Ga3.", "The path also needs 1 other kind of hop, with a lower saddle, which this calculation left to the potential.", "The barrier isn't corrected for the strain between the defect and its periodic copies, which is often worth 0.1 eV. The potential's correction, from a cell of 320 atoms (14.8 Å), wasn't applied, since its energies, on structures that it relaxed and DFT didn't, shift there against each other by up to 0.38 eV, which is more than strain would explain, so the cell's size may matter more than usual. By a sum over point charges, the charge's interaction with its copies makes the barrier too high by about 1.4 eV divided by the static permittivity, which wasn't calculated.", "For comparison, r²SCAN by the DFT code puts the limiting saddle 1.76 eV above the same form of the vacancy, in the same supercell, where HSE06 has 1.80.", "On the vacancy and the saddle as r²SCAN had relaxed them, HSE06 found forces of 0.05 and 0.05 eV/Å (rms), so small that the gain from relaxing was only estimated.", "HSE06's barrier was sought only for the easiest path. In the semilocal functional, the easiest path takes 1.78 eV, and joining hops into one network in all three directions takes 2.34 eV, by a calculation that rests partly on structures which only the potential relaxed.", "In the supercell the potential has 1.62 eV for the saddle that limits its own easiest path, and on the same structures, with no atom moved, a second potential, PET-OMat, has 1.43 eV.", "The search follows a limited number of forms and hops, and can miss a lower path. Of 31 candidate hops, 12 were followed to a saddle."]}, "run_times": {"this_property": ["HSE06 single point, 4 runs: from 19 s (16 atoms, 32 k-points) to 29 s (63 atoms, 1 k-point, charged cell) on 16 vCPUs (AMD EPYC), summing to 1.7 min.", "r²SCAN single point, 15 runs: from 9 s (16 atoms, 32 k-points) to 18 s (63 atoms, 1 k-point, charged cell) on 4 vCPUs (AMD EPYC), summing to 3.7 min.", "The learned potential PET-MAD, relaxations and nudged elastic bands for a vacancy's hops (63 atoms, at least 12 paths, minima and saddles relaxed again with 319 atoms): 11 min on 16 vCPUs (Intel Xeon).", "The learned potential PET-MAD, finite-difference Hessian to precondition DFT's steps, 3 runs (63 atoms): 53 to 60 s each on 4 vCPUs (AMD EPYC), summing to 2.8 min.", "Together these used 3.7 vCPU-hours."]}}